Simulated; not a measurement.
{"subject": "A step of wet etching: the Ga–P bond of Ga(OH)₂(H₂O)–PH₂, attacked in water by H₃PO₄, with 1 further water molecule", "context": "The cluster is a free molecule that stands for one site of GaP, with no lattice to hold it. A metal starts with at most four neighbours here, fewer than it has in many solids, and so may react far more easily than its film. Its levels include its uptake of water, which is taken to be fast, so they aren't like for like with a nonmetal's. It can take up only the case's own few waters, which it shares with any second metal, so it may still have too few. The etchant is met in hot phosphoric acid. Clusters and etchants are crossed systematically, so this needn't be a workable etch, and one step's rate isn't a film's etch rate.", "cluster_smiles": "[OH][Ga:1]([OH])(<-[OH2])[PH2:2]", "etchant_smiles": "[OH:3]P(O)(O)=O", "numbered_atoms": "1 is the centre, 2 leaves it, and 3 or an atom like it attacks. Protons on N, O, S and halogens are free to move, so the names are of the starting forms.", "total_charge": 0, "method": {"search": "A learned potential (OrbMol-v2), with a correction for the solvent that we fitted to DFT, searched at random for the complexes, intermediates and saddles, with protons passing directly or by way of the other molecules. It kept only paths on which the named etchant breaks the named bond, though a water may bind the centre too, and which leave the cluster's other bonds whole. So an attack by another of the molecules, on another bond or on a capping group may be faster. Most of that search ran on a quicker network that we taught to copy the potential, which then refined the lowest. A second search tried more of the waters on each metal, and other ways of sharing them and their protons, at the minima and saddles of the likelier paths, and a third did so again at those that then seemed to decide the barrier. DFT converged those that seemed clearly lower, and ωB97M-V chose among them. B3LYP-D4 binds each of a metal's ligands about 10 kJ/mol more weakly than ωB97M-V. That, and its liking for H₃O⁺, were then allowed for in choosing those forms, the paths and the side wells. All structures are closed shells, so no path by way of radicals, or of the solid's own electrons and holes, was searched.", "structures_and_vibrations": "B3LYP-D4 in PySCF, in a C-PCM continuum of water with SMD's radii (but at least 2 Å for metals), then converged the lowest candidates, followed each saddle downhill to both its ends by relaxations in short steps, and gave the vibrations, by differences of its forces. Its basis is def2-SVP on H to F, and def2-TZVP on heavier atoms without the main groups' f functions, with diffuse functions on N, chalcogens and halogens. Every structure, vibration and energy here is from DFT or beyond. ", "energies": "Final energies are single points by PySCF, in the def2-TZVPD basis with density fitting, in SMD's continuum of water at 25 °C, with SMD18's radii for Br and I and at least 2 Å for each metal. Elements past Kr have def2's scalar-relativistic core potentials, and there is no other relativity, no spin–orbit coupling and no counterpoise correction. The second continuum is C-PCM, with 1.2 times the van der Waals radii (1.32 Å for H, and at least 2.4 Å for metals) and no surface tensions. The values in a vacuum are on the same structures. There most ions with two or more negative charges don't bind their last electrons, which only the basis holds in. CCSD(T) is a composite estimate of its basis limit in a vacuum, with ωB97M-V's solvation energy added: Hartree–Fock in quadruple zeta, MP2's correlation extrapolated from triple and quadruple zeta (both by PySCF), and Psi4's DLPNO-CCSD(T) less its local MP2 in triple zeta, with its normal cut-offs, but for a tight one on pairs and looser ones on triples. The bases are jun-cc-pV(n+d)Z for H, B to F and Al to Cl, cc-pwCVnZ for the d block, and aug-cc-pwCVnZ less its highest diffuse shell for the heavier p block, with core potentials from Cu on. The d block's outer cores and the heavier p block's d shells are correlated, and other cores are frozen. On 14 small reactions of ours, the local approximation was 0.014 eV (0.6% of their mean size) from canonical CCSD(T) on average, and at most 0.04 eV (3%), and bound every complex a little too weakly.", "charges_and_bond_orders": "Charges, Wiberg's bond orders (both in intrinsic atomic orbitals) and frontier levels are ωB97M-V's in SMD. Atoms are numbered by their lines in that point's own structure, and angles are in degrees.", "free_energies": "A free energy adds to each method's energy the zero-point and thermal terms of a rigid rotor and harmonic oscillator, with Grimme's free-rotor entropy for soft modes, at 1 mol/L. Each state is the lowest arrangement that was found for it, with no symmetry number or entropy of conformers, so values are for one bond. Changes of conformer and of hydrogen bonds, the moves of protons away from an intermediate's centre or within the reactants' and products' complexes, and a metal's uptake of water are all taken to be fast.", "barriers_and_rates": "The barrier is the largest rise in free energy along the path, from the separate reactants, their complex, or any intermediate that is reached before that rise's top. B3LYP-D4, with estimated thermal terms, judges which minima off the path are so reached. But where such a minimum seemed deep enough to raise the barrier, and its way in lay within about 30 kJ/mol of that top, ωB97M-V at 25 °C settles it for all methods. Every method's barrier is along the path that is lowest by ωB97M-V, which needn't be its own lowest. Rates are Eyring's, with no tunnelling or recrossing. The continuum is that of pure water at 25 °C at every temperature, which is a rough stand-in for a hot or concentrated bath, and its own entropy is counted in the energy. Bringing molecules together costs a gas's entropy here, so a barrier from the separate reactants probably grows too fast with temperature, by roughly 15 kJ/mol in 100 K, and these rates give no reliable activation energy."}, "known_errors": "These calculations missed their check against measurements, in every method. On 31 measured rates of molecules in water, ωB97M-V's barriers are 13 kJ/mol (17%) off on average, which is over a hundredfold in rate. It orders 49 of 53 clearly different pairs of molecules' rates rightly, but its differences are about as far off as the measured ones are large. Against 19 etch rates of Si, Ge and their compounds, each taken as one site's barrier, it's 27 kJ/mol (30%) off, and orders only 16 of 21 clear pairs rightly, so it doesn't predict selectivities. Its 22 activation energies are 30 kJ/mol (51%) too low on average. No molecule tested an oxidation, fluoride's attack on Si, or any bond of Si or Ge but Si–O, and nothing tested HfO₂, ZrO₂, a low-k film or any III–V compound but AlN. For metals, ωB97M-V's barriers are 15 kJ/mol (29%) too low on average for eight exchanges on dissolved Al and Ga. Against nine etch rates of metals' oxides they are 44 (54%) too low, and order only 8 of 14 clear pairs rightly. In our own tests, three new searches in place of the one, with an earlier and less thorough way of following them up, moved 102 barriers by 4 kJ/mol (6%) on average, 13 of them by over 10, and by at most 26. Converging and vibrating the structures again in a triple-zeta basis on every atom moved 21 smaller cases' barriers by 1.2 kJ/mol (1.4%) on average, and by at most 4. The forces leave out the grid's response. Adding it, on a finer grid, moved 34 structures' free energies by 0.3 kJ/mol on average (0.4% of a typical barrier), and by at most 3.", "separate_reactants": {"about": "The zero of every level is the cluster alone at 1 mol/L, and the etchant together with its waters at 1 mol/L, each in the continuum. Its metal has taken up no more water there, so the other levels include any that it then binds.", "cluster": {"centre": "Ga2", "centre's_charge": 1.12, "centre's_neighbours": [{"atoms": "Ga2–P5", "group": "PH₂, which leaves", "length_ang": 2.334, "bond_order": 0.93, "charge": -0.23}, {"atoms": "Ga2–O1", "group": "OH", "length_ang": 1.851, "bond_order": 0.69, "charge": -0.94, "hydrogen_bonds_accepted": 0, "angle_from_the_leaving_atom": 122}, {"atoms": "Ga2–O3", "group": "OH", "length_ang": 1.849, "bond_order": 0.69, "charge": -0.94, "hydrogen_bonds_accepted": 0, "angle_from_the_leaving_atom": 123}, {"atoms": "Ga2–O4", "group": "OH₂", "length_ang": 2.085, "bond_order": 0.33, "charge": -0.68, "hydrogen_bonds_accepted": 0, "angle_from_the_leaving_atom": 106}], "highest_filled_eV": -9.185, "lowest_empty_eV": 0.52}, "etchant_with_its_waters": {"molecules": "H₃PO₄ + H₂O", "highest_filled_eV": -11.222}}, "mechanism": "binding first: the metal takes a new group, beside its waters or in place of one, and the bond breaks afterwards", "lowest_path_found": [{"point": "the reactants' complex", "molecules": "GaH₇PO₃⁺ + H₂PO₄⁻ + H₂O", "free_energy_at_25_C_kJ_per_mol": {"ωB97M-V": -28.6, "PBE0-D3(BJ)": -41.5, "r²SCAN-D4": -41.0, "LC-ωPBE-D3(BJ)": -32.3, "ωB97M-V in C-PCM": -32.9}, "energy_without_thermal_terms_by_ωB97M-V_kJ_per_mol": -89.0, "centre": "Ga2", "centre's_charge": 1.14, "centre's_neighbours": [{"atoms": "Ga2–P5", "group": "PH₂, which leaves", "length_ang": 2.319, "bond_order": 0.99, "charge": -0.18}, {"atoms": "Ga2–O1", "group": "OH₂", "length_ang": 1.966, "bond_order": 0.44, "charge": -0.71, "hydrogen_bonds_accepted": 0, "angle_from_the_leaving_atom": 115}, {"atoms": "Ga2–O3", "group": "OH₂", "length_ang": 1.957, "bond_order": 0.46, "charge": -0.71, "hydrogen_bonds_accepted": 0, "angle_from_the_leaving_atom": 113}, {"atoms": "Ga2–O4", "group": "OH", "length_ang": 1.844, "bond_order": 0.68, "charge": -0.87, "hydrogen_bonds_accepted": 1, "angle_from_the_leaving_atom": 125}]}, {"point": "saddle 1", "what": "Between the two ends of its descents, Ga2–O6 forms.", "unstable_mode_per_cm": "97i", "that_mode_mostly_changes": ["Ga2–O6"], "free_energy_at_25_C_kJ_per_mol": {"ωB97M-V": 2.8, "PBE0-D3(BJ)": 0.0, "r²SCAN-D4": -1.6, "LC-ωPBE-D3(BJ)": 3.9, "ωB97M-V in C-PCM": 8.9}, "energy_without_thermal_terms_by_ωB97M-V_kJ_per_mol": -60.3, "centre": "Ga2", "centre's_charge": 1.1, "centre's_neighbours": [{"atoms": "Ga2–P5", "group": "PH₂, which leaves", "length_ang": 2.315, "bond_order": 0.98, "charge": -0.17}, {"atoms": "Ga2–O1", "group": "OH₂", "length_ang": 1.991, "bond_order": 0.41, "charge": -0.69, "hydrogen_bonds_accepted": 0, "angle_from_the_leaving_atom": 121}, {"atoms": "Ga2–O3", "group": "OH", "length_ang": 1.858, "bond_order": 0.64, "charge": -0.86, "hydrogen_bonds_accepted": 1, "angle_from_the_leaving_atom": 132}, {"atoms": "Ga2–O4", "group": "OH₂", "length_ang": 2.017, "bond_order": 0.41, "charge": -0.69, "hydrogen_bonds_accepted": 0, "angle_from_the_leaving_atom": 106}, {"atoms": "Ga2–O6", "group": "O(P)", "length_ang": 2.579, "bond_order": 0.16, "charge": -1.04, "hydrogen_bonds_accepted": 1, "angle_from_the_leaving_atom": 86}], "other_imaginary_modes_counted_as_real_per_cm": ["6i"]}, {"point": "intermediate 1", "what": "an intermediate with the bond whole, and a new group other than water on the metal", "molecules": "GaH₇P₂O₆ + 2 H₂O", "free_energy_at_25_C_kJ_per_mol": {"ωB97M-V": -39.0, "PBE0-D3(BJ)": -48.2, "r²SCAN-D4": -47.0, "LC-ωPBE-D3(BJ)": -39.7, "ωB97M-V in C-PCM": -41.7}, "energy_without_thermal_terms_by_ωB97M-V_kJ_per_mol": -111.8, "centre": "Ga2", "centre's_charge": 1.11, "centre's_neighbours": [{"atoms": "Ga2–P5", "group": "PH₂, which leaves", "length_ang": 2.315, "bond_order": 1.0, "charge": -0.17}, {"atoms": "Ga2–O1", "group": "OH₂", "length_ang": 1.983, "bond_order": 0.42, "charge": -0.69, "hydrogen_bonds_accepted": 0, "angle_from_the_leaving_atom": 114}, {"atoms": "Ga2–O3", "group": "OH", "length_ang": 1.879, "bond_order": 0.6, "charge": -0.84, "hydrogen_bonds_accepted": 2, "angle_from_the_leaving_atom": 123}, {"atoms": "Ga2–O8", "group": "O(P)", "length_ang": 1.896, "bond_order": 0.55, "charge": -0.98, "hydrogen_bonds_accepted": 0, "angle_from_the_leaving_atom": 117}]}, {"point": "saddle 2", "what": "Between the two ends of its descents, H18 moves from O6 to O11 and H22 moves from O11 to P5.", "unstable_mode_per_cm": "1131i", "that_mode_mostly_changes": ["O11–H22", "P5–H22"], "free_energy_at_25_C_kJ_per_mol": {"ωB97M-V": 24.5, "PBE0-D3(BJ)": 2.5, "r²SCAN-D4": -1.5, "LC-ωPBE-D3(BJ)": 7.1, "ωB97M-V in C-PCM": 17.9}, "energy_without_thermal_terms_by_ωB97M-V_kJ_per_mol": -30.7, "centre": "Ga2", "centre's_charge": 1.17, "centre's_neighbours": [{"atoms": "Ga2–P5", "group": "PH₃, which leaves", "length_ang": 2.365, "bond_order": 0.78, "charge": -0.0}, {"atoms": "Ga2–O1", "group": "OH", "length_ang": 1.861, "bond_order": 0.64, "charge": -0.88, "hydrogen_bonds_accepted": 1, "angle_from_the_leaving_atom": 116}, {"atoms": "Ga2–O3", "group": "OH", "length_ang": 1.843, "bond_order": 0.7, "charge": -0.94, "hydrogen_bonds_accepted": 0, "angle_from_the_leaving_atom": 117}, {"atoms": "Ga2–O10", "group": "O(P)", "length_ang": 1.916, "bond_order": 0.5, "charge": -0.97, "hydrogen_bonds_accepted": 0, "angle_from_the_leaving_atom": 106}], "other_changing_bonds": [{"atoms": "P5–H22", "length_ang": 1.671, "bond_order": 0.56}, {"atoms": "O11–H22", "length_ang": 1.276, "bond_order": 0.36}]}, {"point": "intermediate 2", "what": "an intermediate with the bond whole, and a new group other than water on the metal", "molecules": "GaH₇P₂O₆ + 2 H₂O", "free_energy_at_25_C_kJ_per_mol": {"ωB97M-V": -23.6, "PBE0-D3(BJ)": -32.9, "r²SCAN-D4": -35.6, "LC-ωPBE-D3(BJ)": -39.9, "ωB97M-V in C-PCM": -22.6}, "energy_without_thermal_terms_by_ωB97M-V_kJ_per_mol": -85.6, "centre": "Ga2", "centre's_charge": 1.23, "centre's_neighbours": [{"atoms": "Ga2–P5", "group": "PH₃, which leaves", "length_ang": 2.419, "bond_order": 0.66, "charge": 0.31}, {"atoms": "Ga2–O1", "group": "OH", "length_ang": 1.859, "bond_order": 0.61, "charge": -0.85, "hydrogen_bonds_accepted": 2, "angle_from_the_leaving_atom": 107}, {"atoms": "Ga2–O3", "group": "OH", "length_ang": 1.826, "bond_order": 0.74, "charge": -0.91, "hydrogen_bonds_accepted": 0, "angle_from_the_leaving_atom": 113}, {"atoms": "Ga2–O9", "group": "O(P)", "length_ang": 1.865, "bond_order": 0.58, "charge": -0.97, "hydrogen_bonds_accepted": 0, "angle_from_the_leaving_atom": 105}]}, {"point": "saddle 3", "what": "Between the two ends of its descents, Ga2–P5 breaks.", "unstable_mode_per_cm": "59i", "that_mode_mostly_changes": ["Ga2–P5"], "free_energy_at_25_C_kJ_per_mol": {"ωB97M-V": -30.0, "PBE0-D3(BJ)": -26.8, "r²SCAN-D4": -35.0, "LC-ωPBE-D3(BJ)": -31.7, "ωB97M-V in C-PCM": -40.8}, "energy_without_thermal_terms_by_ωB97M-V_kJ_per_mol": -84.7, "note": "By ωB97M-V, with the thermal terms, it lies under a neighbouring minimum, and so is no barrier from that side.", "centre": "Ga2", "centre's_charge": 1.34, "centre's_neighbours": [{"atoms": "Ga2–P5", "group": "PH₃, which leaves", "length_ang": 3.228, "bond_order": 0.17, "charge": 0.11}, {"atoms": "Ga2–O1", "group": "OH₂", "length_ang": 2.0, "bond_order": 0.4, "charge": -0.69, "hydrogen_bonds_accepted": 0, "angle_from_the_leaving_atom": 164}, {"atoms": "Ga2–O3", "group": "OH", "length_ang": 1.836, "bond_order": 0.67, "charge": -0.88, "hydrogen_bonds_accepted": 1, "angle_from_the_leaving_atom": 82}, {"atoms": "Ga2–O4", "group": "OH", "length_ang": 1.817, "bond_order": 0.74, "charge": -0.92, "hydrogen_bonds_accepted": 0, "angle_from_the_leaving_atom": 86}, {"atoms": "Ga2–O8", "group": "O(P)", "length_ang": 1.885, "bond_order": 0.53, "charge": -0.97, "hydrogen_bonds_accepted": 0, "angle_from_the_leaving_atom": 72}]}, {"point": "the products' complex", "molecules": "GaH₆PO₇ + H₃P + H₂O", "free_energy_at_25_C_kJ_per_mol": {"ωB97M-V": -41.7, "PBE0-D3(BJ)": -39.5, "r²SCAN-D4": -46.5, "LC-ωPBE-D3(BJ)": -44.7, "ωB97M-V in C-PCM": -44.3}, "energy_without_thermal_terms_by_ωB97M-V_kJ_per_mol": -92.4, "centre": "Ga2", "centre's_charge": 1.4, "centre's_neighbours": [{"atoms": "Ga2–P5", "group": "PH₃, which leaves", "length_ang": 3.79, "bond_order": 0.04, "charge": 0.05}, {"atoms": "Ga2–O1", "group": "OH", "length_ang": 1.849, "bond_order": 0.64, "charge": -0.88, "hydrogen_bonds_accepted": 1}, {"atoms": "Ga2–O3", "group": "OH₂", "length_ang": 1.932, "bond_order": 0.47, "charge": -0.7, "hydrogen_bonds_accepted": 0}, {"atoms": "Ga2–O4", "group": "OH", "length_ang": 1.812, "bond_order": 0.76, "charge": -0.91, "hydrogen_bonds_accepted": 0}, {"atoms": "Ga2–O8", "group": "O(P)", "length_ang": 1.885, "bond_order": 0.53, "charge": -0.98, "hydrogen_bonds_accepted": 0}], "imaginary_modes_counted_as_real_per_cm": ["33i", "10i"]}], "barrier": {"at_25_C_kJ_per_mol": {"ωB97M-V": 63.5, "PBE0-D3(BJ)": 50.7, "r²SCAN-D4": 45.5, "LC-ωPBE-D3(BJ)": 46.8, "ωB97M-V in C-PCM": 59.6}, "range_over_the_methods_kJ_per_mol": 18.0, "that_range_as_percent_of_ωB97M-V's_barrier": 28, "by_ωB97M-V_it_runs": "from intermediate 1 to saddle 2", "its_parts_by_ωB97M-V_kJ_per_mol": {"energy_in_a_vacuum": 9.7, "the_continuum": 71.4, "zero_point_energy": -17.0, "thermal_enthalpy": 0.0, "minus_T_times_entropy": -0.6}, "the_same_rise_by_the_structures'_B3LYP-D4_kJ_per_mol": 59.8}, "rates": [{"celsius": 25, "barrier_by_ωB97M-V_kJ_per_mol": 63.5, "log10_of_the_rate_per_second_with_1_mol_per_L_of_etchant": {"ωB97M-V": 1.7, "PBE0-D3(BJ)": 3.9, "r²SCAN-D4": 4.8, "LC-ωPBE-D3(BJ)": 4.6, "ωB97M-V in C-PCM": 2.3}}, {"celsius": 80, "barrier_by_ωB97M-V_kJ_per_mol": 63.3, "log10_of_the_rate_per_second_with_1_mol_per_L_of_etchant": {"ωB97M-V": 3.5, "PBE0-D3(BJ)": 5.4, "r²SCAN-D4": 6.2, "LC-ωPBE-D3(BJ)": 6.0, "ωB97M-V in C-PCM": 4.1}}, {"celsius": 160, "barrier_by_ωB97M-V_kJ_per_mol": 62.9, "log10_of_the_rate_per_second_with_1_mol_per_L_of_etchant": {"ωB97M-V": 5.4, "PBE0-D3(BJ)": 6.9, "r²SCAN-D4": 7.5, "LC-ωPBE-D3(BJ)": 7.4, "ωB97M-V in C-PCM": 5.8}}], "net_reaction": {"about": "That bond's reaction with the neutral reagent, between separate molecules in the continuum with no explicit water, each at 1 mol/L but for water, which is pure. Against eight measured equilibria, ωB97M-V's net reactions are 28 kJ/mol (109%) too favourable for the four in which HF replaces a borate's OH, and 6 (47%) off on average for the rest.", "smiles": "O=P(O)(O)O + [OH][Ga]([OH])(<-[OH2])[PH2] >> O=P(O)(O)[O][Ga]([OH])([OH])<-[OH2] + P", "free_energy_at_25_C_kJ_per_mol": {"ωB97M-V": -54.9, "PBE0-D3(BJ)": -47.9, "r²SCAN-D4": -54.7, "LC-ωPBE-D3(BJ)": -55.5, "CCSD(T)": -52.4, "ωB97M-V in C-PCM": -61.3}, "energy_without_thermal_terms_by_ωB97M-V_kJ_per_mol": -61.0}, "other_saddles_or_held_points": {"about": "These are the structures' own B3LYP-D4 energies, with no thermal terms, above the reactants' complex. None is on the paths above.", "list": [{"between": ["intermediate 2", "an intermediate with the bond whole, and no new group other than water on the metal"], "is_a_saddle": true, "energy_kJ_per_mol": 44.0, "changing_bonds_ang": ["Ga–O 2.70"]}, {"between": ["the reactants' complex", "an intermediate with the bond whole, and no new group other than water on the metal"], "is_a_saddle": true, "energy_kJ_per_mol": 66.3, "changing_bonds_ang": ["O–H 1.54", "P–H 1.64", "O–H 1.55", "O–H 1.03", "O–H 1.02", "O–H 1.32"]}]}, "starts_in_the_search": 9648, "series": ["Ga(OH)₂(H₂O) bound to an element of group V, in which what changes is the group that leaves", "M(OH)₂(H₂O)–PH₂, in which what changes is the element M", "Ga(OH)₂(H₂O)–PH₂ with each etchant"], "structures_ang": {"the separate cluster": ["O -1.151 -0.376 1.801", "Ga -0.416 0.372 0.276", "O -0.012 2.095 0.812", "O 1.518 -0.405 0.326", "P -1.247 -0.120 -1.848", "H -1.547 -1.241 1.620", "H 0.282 2.644 0.070", "H 1.588 -1.322 0.006", "H 1.930 -0.399 1.209", "H -0.044 0.250 -2.509", "H -0.902 -1.498 -1.764"], "the reactants' complex": ["O -1.268 0.901 -1.275", "Ga -1.503 0.913 0.676", "O -1.110 -0.963 1.073", "O 0.090 1.642 1.251", "P -3.613 1.557 1.392", "O 0.717 -2.038 -0.258", "P 1.507 -1.335 -1.337", "O 0.771 -0.282 -2.126", "O 2.031 -2.388 -2.424", "O 2.859 -0.766 -0.736", "O 2.517 0.587 1.448", "H -2.042 0.593 -1.775", "H -1.881 -1.555 1.050", "H 1.598 0.978 1.403", "H 0.059 2.605 1.344", "H -3.453 2.881 0.899", "H -4.248 1.081 0.211", "H -0.352 -1.410 0.506", "H -0.431 0.390 -1.631", "H 2.500 -3.153 -2.049", "H 2.738 -0.246 0.132", "H 2.514 0.008 2.226"], "saddle 1": ["O -0.980 1.510 0.610", "Ga -0.296 0.178 -0.703", "O 1.281 -0.266 0.172", "O 0.327 1.698 -1.874", "P -1.738 -1.068 -2.017", "O -1.568 -0.832 1.299", "P -0.919 -1.848 2.218", "O 0.621 -1.463 2.381", "O -1.509 -2.099 3.561", "O -0.919 -3.273 1.446", "O 2.341 2.976 -0.811", "H -1.658 2.126 0.281", "H 1.841 -0.838 -0.376", "H 0.561 1.438 -2.781", "H 1.112 2.212 -1.495", "H -1.223 -2.308 -1.552", "H -0.898 -1.022 -3.165", "H -1.421 0.854 1.222", "H 0.976 -1.008 1.546", "H 2.067 3.807 -0.391", "H -0.670 -3.202 0.509", "H 2.672 2.427 -0.081"], "intermediate 1": ["O 1.621 0.565 0.677", "Ga 0.651 -1.162 0.785", "O -1.130 -0.621 1.039", "O 0.266 2.104 -0.908", "P 1.677 -2.751 2.119", "O -0.088 0.246 -2.784", "P -0.403 -1.189 -2.182", "O 0.647 -1.481 -1.084", "O -0.452 -2.168 -3.293", "O -1.813 -1.078 -1.454", "O -1.885 1.944 0.627", "H 1.170 1.246 0.074", "H -1.583 -1.121 1.735", "H -1.648 1.017 0.891", "H 0.556 2.995 -1.158", "H 1.740 -1.878 3.240", "H 2.978 -2.416 1.650", "H -1.832 2.466 1.442", "H 1.795 0.997 1.531", "H 0.035 0.975 -2.109", "H -0.573 2.201 -0.370", "H -1.728 -0.893 -0.467"], "saddle 2": ["O 0.949 -1.158 2.229", "Ga 0.612 0.531 1.523", "O 0.465 1.742 2.904", "O 0.112 -2.968 0.491", "P 1.937 1.185 -0.323", "O -1.917 0.975 -1.513", "P -1.748 -0.117 -0.505", "O -0.880 -1.260 -1.143", "O -3.158 -0.741 -0.087", "O -1.165 0.280 0.853", "O 0.230 1.974 -2.581", "H 1.874 -1.265 2.499", "H 0.531 2.656 2.589", "H -0.559 -3.520 0.922", "H 0.454 -2.349 1.204", "H 2.806 0.111 -0.595", "H 2.842 2.161 0.138", "H -0.644 1.586 -2.235", "H -0.527 -1.975 -0.495", "H -3.734 -0.966 -0.838", "H 0.466 1.464 -3.376", "H 1.054 1.654 -1.662"], "intermediate 2": ["O -1.059 -1.089 0.718", "Ga 0.403 -0.155 1.385", "O 0.510 0.125 3.186", "O -0.580 -1.215 -1.939", "P 2.390 -1.185 0.467", "O 0.870 0.952 -1.793", "P 0.315 2.087 -0.837", "O 1.101 3.329 -1.030", "O 0.339 1.543 0.616", "O -1.201 2.320 -1.215", "O -2.904 0.652 -0.181", "H -2.313 -0.034 0.229", "H 0.588 -0.706 3.678", "H 0.312 0.109 -1.872", "H -0.035 -1.981 -2.174", "H 3.441 -0.290 0.214", "H 2.194 -1.838 -0.759", "H -3.374 1.065 0.560", "H -1.871 1.671 -0.807", "H -0.801 -1.331 -0.979", "H 2.973 -2.167 1.285", "H -1.302 -1.864 1.249"], "saddle 3": ["O -1.145 2.330 0.601", "Ga 0.547 1.279 0.415", "O 0.758 1.352 -1.407", "O 1.758 2.035 1.541", "P 2.687 -1.118 0.096", "O -1.618 -1.820 -0.493", "P -1.670 -0.867 0.744", "O -0.252 -0.316 1.024", "O -2.011 -1.922 1.880", "O -2.684 0.234 0.644", "O -0.463 -0.770 -2.513", "H -1.313 2.971 -0.110", "H -1.906 1.663 0.600", "H -1.103 -0.438 -3.162", "H 1.330 2.371 2.343", "H 2.789 -1.905 1.270", "H 3.989 -1.410 -0.385", "H 1.691 1.336 -1.668", "H -0.002 0.039 -2.152", "H -1.174 -1.409 -1.330", "H 2.026 -2.104 -0.679", "H -2.235 -1.528 2.741"], "the products' complex": ["O -0.350 2.067 -0.259", "Ga 0.783 0.757 -0.908", "O 0.222 0.316 -2.703", "O 2.582 0.954 -1.005", "P 1.995 0.818 2.683", "O -2.058 -1.835 -0.118", "P -1.177 -0.983 0.727", "O 0.224 -0.710 0.135", "O -0.980 -1.731 2.115", "O -1.816 0.416 1.086", "O -1.730 -1.303 -2.755", "H -0.746 2.620 -0.949", "H -1.364 1.189 0.600", "H -1.887 -1.562 -1.808", "H 2.952 1.149 -0.129", "H 1.958 -0.582 2.914", "H 0.602 1.004 2.886", "H 0.929 0.017 -3.301", "H -0.561 -0.368 -2.762", "H -1.515 -2.127 -3.220", "H 2.359 1.152 4.014", "H -0.422 -1.258 2.758"]}, "run_times": ["search by a learned potential (OrbMol-v2) plus a model of solvation, 7 runs (11 to 22 atoms): 83 to 2,037 s each on 16 vCPUs (AMD EPYC, Intel Xeon).", "convergence of saddles, with the descents to their ends, by B3LYP-D4 in C-PCM water, in PySCF, 5 runs (22 atoms): 733 to 1,294 s each on 8 vCPUs (AMD EPYC, Intel Xeon).", "relaxation of the lowest candidates by B3LYP-D4 in C-PCM water, in PySCF, 5 runs (15 to 22 atoms): 332 to 553 s each on 8 vCPUs (AMD EPYC, Intel Xeon).", "vibrations by B3LYP-D4 in C-PCM water, in PySCF, 8 runs (15 to 22 atoms): 239 to 1,047 s each on 16 vCPUs (AMD EPYC, Intel Xeon).", "def2-TZVPD single points in PySCF, in four functionals in SMD water, and in ωB97M-V also in C-PCM and a vacuum, 14 runs (4 to 22 atoms): 18 to 1,109 s each on 4 vCPUs (AMD EPYC, Intel Xeon).", "relaxation of the lowest candidates by B3LYP-D4 in C-PCM water, in PySCF, 4 runs (4 to 11 atoms): 14 to 184 s each on 4 vCPUs (AMD EPYC).", "vibrations by B3LYP-D4 in C-PCM water, in PySCF, 4 runs (4 to 11 atoms): 8 to 197 s each on 4 vCPUs (AMD EPYC).", "search by a learned potential (OrbMol-v2) plus a model of solvation, 2 runs (4 to 8 atoms): 14 to 161 s each on 4 vCPUs (AMD EPYC)."]}